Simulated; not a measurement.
{"material": "amorphous SiO₂/largely crystalline HfO₂ with an oxide layer of 50% Ba and 50% In", "family": "dipole layers between amorphous silica and largely crystalline hafnia", "design": {"dopant": "In", "codopant": "Ba", "share": 50}, "added_cations_1e14_per_cm2": {"Ba": 3.63, "In": 3.63}, "method": "Learned potentials made this structure. NEP89 quenched the two films, and PET-MAD relaxed them, and then, with every mass set to 25 u, melted the middle of the stack at 5000 K, held it at 3200 K for 4.5 ps, cooled it to 1400 K in 9 ps and then to 100 K, and relaxed it. r²SCAN at 500 eV (PAW, Γ point, dipole correction) then relaxed it for up to 12 steps, towards 0.12 eV/Å. Atoms tagged 0 stayed where the potentials put them, and those tagged 2 moved as one body. The undoped stacks' and crystalline oxides' values were calculated beforehand in the DFT code, with the same PAW files. A threshold shift is the vacuum step of a blank, which is the same stack with a layer of HfO₂, less this stack's.", "check_against_measurements": "This method missed its check: for six elements, differences between mean shifts were 0.32 V off, where 0.25 was allowed and predicting no change gives 0.44. That supports a large change's direction, and not its size. The other quantities are unchecked. No measured shift was compared for Ba. No measured shift was compared for In.", "limits": "There is no silicon channel, gate metal or fixed charge, and the layer was put at the interface by hand. The potentials have no explicit long-range electrostatics. PET-MAD's energies favour large dipoles more than r²SCAN's do, so it probably exaggerates differences between layers. The slab's free faces can set its gap. The melt's height is fixed by an assumed volume for each oxide, which the added thickness mostly repeats.", "note": "This is one small glass. Its step scatters from glass to glass by 0.6 to 1.2 V, depending on the layer, so only the mean of many is a prediction. A state's shares are as the DFT code divides it among the atoms, and another division would give other shares.", "zero_of_the_shifts": "The blank only adds HfO₂ to HfO₂, which should shift nothing, yet its vacuum step lies 0.26 ± 0.05 V from that of the stack with no layer, for an unknown cause. So the zero of these shifts is unsure by about that much, and those from the blank were mostly more negative than the measured ones.", "threshold_shift_of_all_cells_V": {"mean": -0.942, "standard_error": 0.076, "cells": 127, "mean_from_the_stack_with_no_layer": -0.672}, "r2SCAN": {"vacuum_step_hafnia_less_silica_eV": -0.066, "slab_gap_eV": 3.043, "highest_filled_state_shares": {"O": 0.95, "Si": 0.0, "Hf": 0.01, "Ba": 0.03, "In": 0.02}, "lowest_empty_state_shares": {"O": 0.55, "Si": 0.04, "Hf": 0.06, "Ba": 0.04, "In": 0.31}, "threshold_shift_V": -1.552, "largest_force_left_eV_per_angstrom": 0.068, "dopants": {"Ba": {"effective_coordination_number": 5.75, "oxygen_bond_angstrom": 2.703, "share_of_its_oxygens_on_Si": 0.37, "share_of_its_oxygens_on_Hf": 0.63}, "In": {"effective_coordination_number": 4.43, "oxygen_bond_angstrom": 2.113, "share_of_its_oxygens_on_Si": 0.41, "share_of_its_oxygens_on_Hf": 0.59}}, "Si_O_Si_bridges": 43, "oxygens_on_one_Si": 10, "O_O_bonds": 0}, "structure_from_the_learned_potentials": {"cell_angstrom": [10.5, 10.5, 30.0], "elements": "O O O O O O Si Si O Si Si O Si Si O O O Si O O O O O Si O Si O O O O O O Si O O Si Si Si O Si O O O O Si O O O Si O O Si Si Si O Si O O O Si O Si O O O Si O O O Si O O O Hf O Hf O O Hf O O O O O Hf Hf O O O O O O Hf O Hf O O O O Hf O O O O O O Hf Hf Hf Hf O O Hf O O O Hf Hf O O O Hf O O O Hf Hf Hf O Hf O O O Hf Hf O O Hf O O O O O Hf Ba O Ba O Ba O O In In Ba O O In O O O In O", "tags": "010010110101110000001111100001100101110110010101000011100010001111111111211221122212122212112112111122211112121122222122212122222121121112112111111111111111111111", "positions_angstrom": [[6.141, 8.973, 7.676], [10.454, 3.475, 12.556], [9.391, 1.949, 9.436], [10.166, 5.298, 6.63], [0.685, 7.534, 10.161], [6.963, 2.756, 8.789], [8.356, 3.183, 9.49], [9.509, 8.395, 13.975], [1.742, 6.793, 5.858], [4.052, 8.768, 10.903], [8.683, 5.002, 7.236], [8.917, 0.411, 11.471], [9.293, 3.427, 13.677], [2.932, 6.6, 15.293], [5.403, 3.307, 6.831], [3.148, 7.397, 8.035], [1.824, 9.548, 8.359], [3.17, 6.574, 6.63], [3.683, 3.306, 8.809], [4.172, 9.455, 9.425], [4.916, 9.808, 11.845], [3.054, 7.372, 16.771], [9.309, 5.992, 11.306], [3.694, 3.216, 10.437], [4.681, 7.249, 10.692], [0.199, 6.823, 6.38], [8.494, 9.266, 6.952], [4.538, 7.1, 5.902], [6.724, 8.22, 5.381], [4.506, 1.906, 11.011], [4.046, 5.427, 15.361], [7.877, 6.436, 7.015], [0.592, 8.653, 8.946], [2.15, 3.318, 10.947], [10.077, 9.801, 9.43], [9.043, 0.415, 9.877], [0.228, 6.765, 11.499], [5.024, 0.88, 12.193], [7.638, 0.006, 9.19], [8.062, 5.047, 11.64], [3.293, 7.705, 14.153], [3.407, 5.007, 6.882], [8.854, 4.558, 8.81], [1.303, 5.619, 12.034], [5.357, 8.448, 6.319], [8.576, 7.226, 14.536], [4.016, 9.436, 6.661], [4.196, 1.408, 13.511], [8.147, 7.855, 6.17], [7.968, 3.675, 6.551], [6.979, 1.038, 6.843], [7.304, 10.127, 7.664], [2.681, 1.801, 14.109], [5.278, 5.79, 10.333], [6.604, 1.034, 12.591], [4.506, 4.257, 7.797], [0.11, 7.644, 7.782], [5.345, 5.358, 8.711], [2.785, 2.01, 15.732], [3.329, 9.028, 8.11], [9.567, 7.525, 5.402], [6.842, 2.643, 7.179], [8.072, 3.549, 11.018], [8.551, 9.759, 13.723], [2.577, 8.783, 11.493], [8.155, 0.602, 12.861], [4.443, 4.558, 11.028], [1.697, 0.609, 13.701], [6.715, 5.769, 11.128], [1.468, 3.985, 12.274], [10.401, 7.959, 12.603], [2.362, 3.325, 13.489], [10.318, 3.79, 24.617], [3.353, 9.461, 19.36], [8.281, 8.244, 19.385], [10.316, 10.481, 23.092], [5.067, 9.362, 22.805], [6.814, 5.893, 20.996], [4.922, 6.537, 20.45], [5.066, 6.64, 22.605], [5.067, 4.111, 22.795], [6.815, 3.791, 24.615], [3.3, 2.693, 20.248], [8.566, 9.366, 22.799], [5.085, 1.817, 20.427], [6.816, 5.229, 23.086], [10.319, 6.597, 24.557], [10.314, 1.347, 24.569], [5.416, 2.659, 18.337], [1.566, 9.361, 22.8], [10.394, 7.886, 20.705], [3.287, 5.432, 20.937], [1.566, 7.888, 24.189], [3.322, 0.21, 21.007], [0.975, 7.89, 16.765], [8.568, 4.116, 22.803], [6.879, 0.28, 20.931], [8.624, 0.251, 18.978], [7.198, 4.892, 16.641], [6.826, 9.621, 19.167], [5.074, 1.39, 22.608], [8.567, 6.643, 22.603], [3.314, 9.037, 24.619], [5.02, 0.263, 19.156], [0.16, 9.866, 17.253], [1.591, 0.126, 19.251], [6.891, 4.086, 18.528], [1.567, 2.642, 24.194], [8.686, 6.637, 20.515], [5.066, 7.89, 24.192], [1.093, 2.579, 18.388], [10.331, 2.745, 20.717], [10.319, 5.227, 23.086], [3.317, 6.594, 24.561], [1.571, 6.638, 22.603], [10.315, 9.038, 24.616], [3.316, 10.475, 23.091], [10.258, 9.427, 19.381], [6.816, 6.597, 24.56], [6.817, 9.039, 24.618], [8.568, 1.396, 22.608], [1.626, 1.666, 20.518], [1.568, 4.109, 22.799], [6.63, 9.818, 17.208], [3.318, 3.788, 24.616], [3.318, 5.227, 23.086], [8.566, 7.893, 24.188], [5.068, 2.643, 24.19], [3.319, 1.346, 24.56], [8.529, 1.66, 20.451], [1.563, 1.389, 22.611], [5.337, 8.196, 19.257], [3.258, 7.889, 20.598], [6.817, 10.481, 23.093], [10.284, 4.078, 19.22], [6.84, 2.899, 20.487], [1.281, 5.39, 18.864], [8.567, 2.643, 24.194], [9.866, 6.95, 17.212], [10.238, 0.207, 20.97], [6.821, 1.348, 24.568], [8.598, 5.282, 19.049], [5.358, 5.449, 18.784], [1.577, 6.689, 20.396], [5.661, 3.754, 14.377], [1.495, 8.186, 18.792], [3.21, 4.184, 17.758], [6.259, 1.844, 15.706], [5.747, 7.28, 16.692], [3.369, 10.198, 17.292], [8.656, 2.834, 18.595], [5.08, 0.869, 16.978], [1.957, 9.065, 13.416], [8.564, 1.106, 16.454], [10.332, 5.369, 20.963], [8.723, 1.89, 13.7], [9.031, 5.672, 15.893], [1.334, 6.28, 15.371], [8.113, 4.553, 13.229], [9.65, 3.806, 15.186], [1.642, 0.886, 17.178], [0.315, 8.814, 14.872]]}, "structure_after_r2SCAN": {"cell_angstrom": [10.5, 10.5, 30.0], "elements": "O O O O O O Si Si O Si Si O Si Si O O O Si O O O O O Si O Si O O O O O O Si O O Si Si Si O Si O O O O Si O O O Si O O Si Si Si O Si O O O Si O Si O O O Si O O O Si O O O Hf O Hf O O Hf O O O O O Hf Hf O O O O O O Hf O Hf O O O O Hf O O O O O O Hf Hf Hf Hf O O Hf O O O Hf Hf O O O Hf O O O Hf Hf Hf O Hf O O O Hf Hf O O Hf O O O O O Hf Ba O Ba O Ba O O In In Ba O O In O O O In O", "tags": "010010110101110000001111100001100101110110010101000011100010001111111111211221122212122212112112111122211112121122222122212122222121121112112111111111111111111111", "positions_angstrom": [[6.141, 8.973, 7.676], [10.506, 3.596, 12.572], [9.391, 1.949, 9.436], [10.166, 5.298, 6.63], [0.736, 7.566, 10.154], [6.963, 2.756, 8.789], [8.358, 3.185, 9.498], [9.525, 8.56, 13.94], [1.742, 6.793, 5.858], [4.055, 8.825, 10.928], [8.683, 5.002, 7.236], [8.934, 0.462, 11.468], [9.314, 3.571, 13.663], [2.98, 6.923, 15.304], [5.403, 3.307, 6.831], [3.148, 7.397, 8.035], [1.824, 9.548, 8.359], [3.17, 6.574, 6.63], [3.683, 3.306, 8.809], [4.172, 9.455, 9.425], [4.92, 9.89, 11.844], [3.068, 7.692, 16.781], [9.343, 6.062, 11.258], [3.687, 3.267, 10.44], [4.676, 7.291, 10.711], [0.199, 6.823, 6.38], [8.494, 9.266, 6.952], [4.538, 7.1, 5.902], [6.724, 8.22, 5.381], [4.486, 1.953, 10.997], [4.102, 5.766, 15.367], [7.877, 6.436, 7.015], [0.592, 8.653, 8.946], [2.14, 3.421, 10.925], [10.077, 9.801, 9.43], [9.046, 0.418, 9.881], [0.242, 6.861, 11.514], [5.04, 0.966, 12.196], [7.638, 0.006, 9.19], [8.091, 5.123, 11.596], [3.356, 8.052, 14.186], [3.407, 5.007, 6.882], [8.854, 4.558, 8.81], [1.337, 5.746, 12.049], [5.357, 8.448, 6.319], [8.603, 7.38, 14.481], [4.016, 9.436, 6.661], [4.233, 1.52, 13.508], [8.147, 7.855, 6.17], [7.968, 3.675, 6.551], [6.979, 1.038, 6.843], [7.304, 10.127, 7.664], [2.749, 2.006, 14.096], [5.281, 5.835, 10.326], [6.624, 1.126, 12.543], [4.506, 4.257, 7.797], [0.11, 7.644, 7.782], [5.345, 5.358, 8.711], [2.867, 2.294, 15.695], [3.329, 9.028, 8.11], [9.567, 7.525, 5.402], [6.842, 2.643, 7.179], [8.09, 3.603, 11.012], [8.532, 9.894, 13.714], [2.575, 8.872, 11.504], [8.17, 0.731, 12.85], [4.454, 4.604, 11.021], [1.705, 0.86, 13.702], [6.742, 5.833, 11.067], [1.507, 4.118, 12.264], [10.386, 8.083, 12.563], [2.473, 3.523, 13.444], [10.35, 4.305, 24.584], [3.407, 9.91, 19.344], [8.311, 8.682, 19.338], [10.348, 10.996, 23.059], [5.098, 9.878, 22.772], [6.844, 6.369, 20.966], [4.955, 6.995, 20.418], [5.098, 7.156, 22.572], [5.099, 4.626, 22.762], [6.846, 4.306, 24.582], [3.33, 3.154, 20.192], [8.598, 9.881, 22.766], [5.108, 2.262, 20.404], [6.848, 5.744, 23.052], [10.351, 7.112, 24.524], [10.346, 1.862, 24.536], [5.457, 3.081, 18.255], [1.597, 9.876, 22.767], [10.418, 8.358, 20.678], [3.317, 5.906, 20.892], [1.597, 8.404, 24.156], [3.368, 0.701, 20.966], [0.992, 8.212, 16.769], [8.599, 4.631, 22.77], [6.904, 0.758, 20.895], [8.657, 0.692, 18.95], [7.219, 5.219, 16.592], [6.864, 10.069, 19.143], [5.106, 1.905, 22.575], [8.598, 7.158, 22.57], [3.345, 9.552, 24.586], [5.058, 0.714, 19.118], [0.199, 10.224, 17.197], [1.623, 0.55, 19.229], [6.915, 4.502, 18.512], [1.598, 3.157, 24.161], [8.712, 7.093, 20.482], [5.098, 8.405, 24.159], [1.122, 2.985, 18.352], [10.368, 3.226, 20.689], [10.35, 5.742, 23.053], [3.349, 7.109, 24.528], [1.603, 7.153, 22.57], [10.346, 9.553, 24.583], [3.348, 10.99, 23.058], [10.287, 9.875, 19.364], [6.847, 7.112, 24.527], [6.848, 9.554, 24.585], [8.599, 1.91, 22.575], [1.654, 2.124, 20.478], [1.6, 4.624, 22.766], [6.658, 10.223, 17.188], [3.349, 4.303, 24.583], [3.349, 5.742, 23.053], [8.597, 8.408, 24.154], [5.1, 3.158, 24.157], [3.351, 1.861, 24.527], [8.568, 2.124, 20.418], [1.594, 1.904, 22.578], [5.372, 8.648, 19.243], [3.28, 8.355, 20.57], [6.848, 10.996, 23.06], [10.31, 4.534, 19.186], [6.862, 3.36, 20.436], [1.309, 5.829, 18.824], [8.599, 3.158, 24.161], [9.884, 7.247, 17.13], [10.277, 0.694, 20.927], [6.853, 1.863, 24.535], [8.612, 5.713, 19.031], [5.408, 5.894, 18.752], [1.605, 7.142, 20.363], [5.657, 4.076, 14.366], [1.506, 8.595, 18.759], [3.246, 4.606, 17.756], [6.3, 2.151, 15.595], [5.797, 7.674, 16.683], [3.41, 10.572, 17.278], [8.698, 3.265, 18.559], [5.11, 1.268, 16.928], [1.965, 9.314, 13.412], [8.602, 1.477, 16.448], [10.366, 5.848, 20.919], [8.749, 2.034, 13.65], [9.073, 5.89, 15.875], [1.391, 6.574, 15.355], [8.144, 4.682, 13.185], [9.661, 3.984, 15.166], [1.673, 1.257, 17.161], [0.317, 9.049, 14.813]]}, "run_times": ["melt and quench of 2 cells with the learned potential PET-MAD, 64 runs (162 atoms): 2,210 to 11,181 s each on 4 vCPUs (AMD EPYC, Intel Xeon).", "r²SCAN relaxation, 127 runs (162 atoms): 112 to 1,257 s each on 16 vCPUs (AMD EPYC, Intel Xeon).", "HSE06 single point, 4 runs (162 atoms): 539 to 985 s each on 16 vCPUs (AMD EPYC, Intel Xeon)."]}